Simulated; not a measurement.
{"formula": "Rb3Ag2HAs4O14", "space_group": "P-1", "property": "magnetic ground state among collinear orders", "method": {"name": "r²SCAN", "program": "dft", "known_error": "On insulators without a U in our tests, it told rightly whether a magnet has a net moment or is an antiferromagnet in 124 of 135, missed measured ordered moments by 0.4 μB on average, and gave an order to 9 of 22 that really have none. Its competing phases and elements may have used any of our builds. Put on one zero, their energies agreed within 0.13 meV per atom in nine of ten, but about one magnetic run in fifty ended in another state."}, "notes": ["The moments are spins alone, and a site's is that within a sphere whose radius is about 0.4 of its atom's shortest bond.", "A label such as O1 counts that element's sites, in the structure's order."], "caution": "Some of these results are doubtful; see the notes after them.", "structure": {"cell": {"a": 5.755, "b": 6.012, "c": 13.355, "alpha": 91.19, "beta": 100.78, "gamma": 117.46}, "sites": [["Rb", "1a", 0, 0, 0], ["Rb", "2i", 0.2089, 0.8618, 0.5655], ["Ag", "2i", 0.0093, 0.7359, 0.2757], ["H", "1e", 0.5, 0.5, 0], ["As", "2i", 0.4074, 0.4534, 0.3444], ["As", "2i", 0.4336, 0.6934, 0.1448], ["O", "2i", 0.2349, 0.1226, 0.8114], ["O", "2i", 0.2536, 0.3825, 0.6183], ["O", "2i", 0.2677, 0.6287, 0.3783], ["O", "2i", 0.2599, 0.8405, 0.1668], ["O", "2i", 0.2825, 0.1694, 0.3815], ["O", "2i", 0.3333, 0.4177, 0.2074], ["O", "2i", 0.3546, 0.5797, 0.0201]], "relaxed_in": "r²SCAN", "starting_structure": "a calculated one from the Open Quantum Materials Database"}, "values": {"magnetic_order": "antiferromagnetic", "kind_of_order_is_decided_in_this_method": true, "net_moment_μB_per_formula_unit": 0.0, "site_moments_μB": {"Ag": [0.44, -0.44], "O1": [0.09, -0.09], "O2": [0.08, -0.08], "O3": [0.08, -0.08], "O4": [0.07, -0.07]}, "list_of_orders": [{"order": "the ground state's order (spins opposed in all of the Ag–Ag pairs at 5.75 Å, all at 6.01 Å, all at 6.70 Å, none at 6.73 Å and none at 7.82 Å)", "energy_meV_per_magnetic_atom": -48}, {"order": "spins opposed in all of the Ag–Ag pairs at 5.75 Å, all at 6.01 Å, all at 6.70 Å, none at 6.73 Å and all at 7.82 Å", "energy_meV_per_magnetic_atom": -48}, {"order": "spins opposed in all of the Ag–Ag pairs at 5.75 Å, none at 6.01 Å, all at 6.70 Å, all at 6.73 Å and none at 7.82 Å", "energy_meV_per_magnetic_atom": -48}, {"order": "spins opposed in all of the Ag–Ag pairs at 5.75 Å, none at 6.01 Å, all at 6.70 Å, all at 6.73 Å and all at 7.82 Å", "energy_meV_per_magnetic_atom": -48}, {"order": "parallel spins", "energy_meV_per_magnetic_atom": 0}]}, "ground_state": {"method": "r²SCAN", "program": "dft", "energy_above_hull_meV_per_atom": 5}, "notes_on_the_results": {"notes": ["By their coarse meshes of k-points, the list's energies can be several meV off.", "Spins are opposed in all of the Ag–Ag pairs at 5.75 Å and in all at 6.01 Å. The spins form alternating (1 −1 1) layers, 4.5 Å apart.", "This is the lowest state found from 17 collinear starts. The list's distances and energies, per Ag, are from rougher runs with fewer k-points, on the structure relaxed from parallel spins. With the two compared states relaxed and with the full k-points, this state lies 52 meV per Ag below parallel spins. The list leaves out further states, from −48 up.", "Without a U, the gap in r²SCAN of a compound with moments on an open d shell can be several times too narrow."]}}